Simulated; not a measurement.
{"formula": "Ga2O3", "space_group": "C2/m", "property": "point defect", "of": {"defect": "interstitial Mg"}, "method": {"name": "r²SCAN supercell at one k-point, searched from several starting structures in PBEsol, corrected for its size, and set against HSE06's band edges, with the energies of the states that are stable or nearly so from a larger supercell of 160 atoms", "program": "VASP 6.6.1, with our DFT code for the band edges and the permittivity, and pydefect 0.10.1 for the correction", "known_error": "This sort of defect wasn't checked systematically, but donors' levels deeper than 0.1 eV were 0.4 eV from measured ones on average, and anion vacancies' 0.6 eV; formation energies were 0.5 eV off for Schottky and Frenkel pairs, nearly all in halides, and a like calculation of neutral oxygen vacancies was 0.8 eV off; those tests had no larger supercell."}, "notes": ["Charges from +2 to 0 were calculated, in a supercell of 80 atoms whose images lie 9.5 Å apart. There, at one mean-value k-point, away from Γ, VASP relaxed 21 defect structures with PBEsol, and then, with r²SCAN, the best at each charge that the defect held. A relaxation stops, often at its first step in the second functional, once it is predicted to gain under 4 meV more in the first or 8 meV in the second, and that gain is counted. One that runs out of steps may have up to 50 meV left. The size correction (after Kumagai and Oba) uses a static permittivity of 10.0 to 12.4 by axis.", "The remaining notes are on the crystal's structure and ground state.", "The gap in r²SCAN is typically 20 to 30% too narrow, by our tests."], "caution": "Some of these results are doubtful; see the notes after them.", "structure": {"cell": {"a": 12.255, "b": 3.039, "c": 5.808, "beta": 103.81}, "sites": [["Ga", "4i", 0.0905, 0, 0.2948], ["Ga", "4i", 0.3413, 0, 0.1855], ["O", "4i", 0.1642, 0, 0.6092], ["O", "4i", 0.1733, 0, 0.0635], ["O", "4i", 0.4963, 0, 0.7562]], "relaxed_in": "r²SCAN", "starting_structure": "a measured one from the Crystallography Open Database"}, "values": {"host_band_gap_eV": 4.18, "stable_charges": [2, 1, 0], "further_charges_may_be_stable": true, "transition_levels": [{"charges": "+2/+1", "above_valence_band_eV": 4.06, "below_conduction_band_eV": 0.12, "kind": "shallow donor"}, {"charges": "+1/0", "above_valence_band_eV": 4.15, "below_conduction_band_eV": 0.03, "kind": "shallow donor"}], "formation_energy_with_fermi_level_at_valence_band_top_eV": {"+2": -3.35, "+1": 0.71, "0": 4.86}, "formation_energy_with_fermi_level_in_mid_gap_eV": 0.83, "growth_for_these_energies": {"favours_the_defect": "most", "chemical_potentials_from_elements_at_0_K_eV": {"Mg": -2.95}, "in_equilibrium_with": ["solid GaO from our own calculations", "solid MgGa₂O₄ from OQMD"]}}, "ground_state": {"method": "r²SCAN", "program": "our DFT code", "energy_above_hull_meV_per_atom": 0, "magnetic_order": "none"}, "notes_on_the_results": {"notes": ["Aligned by the mean electrostatic potential, HSE06's valence-band top lies 0.85 eV below r²SCAN's, and its conduction-band bottom 0.33 eV above r²SCAN's, whose gap is 3.00 eV with the supercell's settings. Unless it is said below, a deep level stays put while those edges move, so its depth changes by that edge's shift.", "With r²SCAN, VASP also relaxed the states that are stable or nearly so in a larger supercell, of 160 atoms whose images lie 12.2 Å apart, and corrected them likewise. That changed their energies by +0.14 eV at +2. The results include those changes, while the structures and any other state's energy are the first cell's. Counting from the valence-band top, the first cell alone gave (+2/+1) shallow, about 0.12 eV from the conduction-band bottom by a hydrogen-like model; (+1/0) shallow, about 0.03 eV from the conduction-band bottom by a hydrogen-like model. A still larger cell might move the formation energy by up to as much again, either way.", "The level (+2/+1) is shallow: no deeper state of its electron was found by a search that began in PBEsol, and a hydrogen-like model with a calculated band mass of 0.26 free-electron masses binds it by roughly 0.12 eV. The level (+1/0) is shallow: no deeper state of its electron was found by a search that began in PBEsol, and a hydrogen-like model with a calculated band mass of 0.26 free-electron masses binds it by roughly 0.03 eV.", "At a charge of +2, it has 5 O at 1.86 to 2.24 Å, and one Ga atom has moved 2.0 Å away from it.", "From its element at 0 K, whatever else that would form, it costs 2.95 eV less.", "No run was made at a negative charge, since the search stops where PBEsol shows no level of the defect's own for more electrons, so such a state isn't ruled out.", "O₂ is taken as no richer than at 1000 K and 1 bar, and all else is at 0 K. With the Fermi level less than 1.67 eV above the valence-band top its energy is below zero, so it would form until it had pushed the Fermi level back.", "Only its likeliest places were calculated, so a lower one may have been missed. At a charge of +2 it has pushed one Ga so far that it may have taken that atom's site, and left that atom as the interstitial. The two may then cost less apart. Only the nearest neighbours are listed, so longer bonds may be left out. HSE06 often makes so wide a gap too narrow, by a few tenths of an eV or, in the widest, by over 2 eV, so levels may lie further from one edge or both than is given, and one just inside the true gap may be missed. The edges' error also passes into the formation energies of charged states, and of those with a shallow or localised carrier.", "The functionals r²SCAN, HSE06 and DD-RSH-CAM agree that this defect can turn positive (a donor level), and that it is stable at a charge of +2, +1 and 0. A level counts here however deep it is, and needn't dope the crystal. Further charges may be stable in each. Of the levels that can be compared, (+2/+1) differs most: r²SCAN, HSE06 and DD-RSH-CAM make it shallow by the same hydrogen-like model, and differ by 1% of the gap. These results aren't independent: each hybrid starts from r²SCAN's structures and spins and tries no other charge, and r²SCAN takes HSE06's band edges.", "Across a series of dopants between the atoms in this crystal, r²SCAN, HSE06 and DD-RSH-CAM mostly agree on the trend of the levels that all three give as values. Among 9 dopants, 30 pairs of those levels have the same charges and lie at least 5% of the gap apart in some functional, and all three put 28 of these pairs in the same order. That leaves out any level that one of them doesn't settle, on which they may agree less. On whether a dopant can turn positive, negative, both or neither anywhere in the gap, they agree for 9 of the 9 whose stable charges all three give."]}, "run_times": {"this_property": ["Our DFT code, r²SCAN single point (10 atoms, 96 k-points): 14 s on 4 vCPUs (Intel Xeon).", "Our DFT code, HSE06 single point with band energies (10 atoms, 72 k-points, bands at 5 k-points): 32 s on 16 vCPUs (Intel Xeon).", "Our DFT code, r²SCAN single point with band energies (10 atoms, 200 k-points, bands at 4 k-points): 5 s on 4 vCPUs (Intel Xeon).", "Our DFT code, r²SCAN DFPT Γ-point phonons, permittivity and Born charges with their ground state (10 atoms, 96 k-points, further k-points of its own for the field's response): 20 s on 16 vCPUs (Intel Xeon).", "pydefect, finite-size charge corrections, 14 runs: 2 to 3 s each on 4 vCPUs (AMD EPYC), summing to 29 s.", "Its runs, timed or not, include those on the perfect crystal, and any on an element, but not those behind its hull of competing phases."]}}